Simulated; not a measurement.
{"formula": "VMn3Co4", "space_group": "I4/mmm", "property": "magnetic ground state among collinear orders", "method": {"name": "r²SCAN", "program": "dft", "known_error": "On metals of V to Ni other than oxides and halides in our tests, it told rightly whether a magnet has a net moment or is an antiferromagnet in 82 of 96, made strong magnets' net moments 14% too large on average, and gave moments to 13 of 22 that have no magnetic order. Its competing phases and elements may have used any of our builds. Put on one zero, their energies agreed within 0.13 meV per atom in nine of ten, but about one magnetic run in fifty ended in another state."}, "notes": ["The moments are spins alone, and a site's is that within a sphere whose radius is about 0.4 of its atom's shortest bond.", "A label such as Mn1 counts that element's sites, in the structure's order.", "The polarisation is averaged over about 0.1 eV.", "Moments that are too large can reverse the polarisation's sign, as they do in iron.", "In our tests r²SCAN made most magnetic metals' net moments too large, a few by over half. A weak moment can be several times too large, and even a large one may not be real.", "r²SCAN's large moments on Mn made several metals' volumes over 5% too large in our tests."], "caution": "Some of these results are doubtful; see the notes after them.", "structure": {"cell": {"a": 4.054, "c": 11.516}, "sites": [["V", "2a", 0, 0, 0], ["Mn", "2b", 0, 0, 0.5], ["Mn", "4e", 0, 0, 0.2514], ["Co", "8g", 0, 0.5, 0.1221]], "relaxed_in": "r²SCAN", "starting_structure": "a calculated one from the Alexandria database"}, "values": {"magnetic_order": "ferrimagnetic", "kind_of_order_is_decided_in_this_method": true, "net_moment_μB_per_formula_unit": 13.95, "magnetisation_T": 1.72, "site_moments_μB": {"V": -1.07, "Mn1": 3.11, "Mn2": 3.35, "Co": 1.48}, "spin_polarisation_at_fermi_level_percent": 59, "list_of_orders": [{"order": "parallel spins on Mn1, Mn2 and Co with V opposed", "energy_meV_per_magnetic_atom": 0}, {"order": "spins opposed in half of the Co–Mn1 pairs at 2.47 Å, none of the Co–Mn2 pairs at 2.50 Å and none at 2.51 Å", "energy_meV_per_magnetic_atom": 74}, {"order": "spins opposed in none of the Co–Mn1 pairs at 2.47 Å, all of the Co–Mn2 pairs at 2.50 Å and none at 2.51 Å", "energy_meV_per_magnetic_atom": 151}, {"order": "spins opposed in all of the Co–Mn1 pairs at 2.47 Å, none of the Co–Mn2 pairs at 2.50 Å and none at 2.51 Å", "energy_meV_per_magnetic_atom": 182}]}, "ground_state": {"method": "r²SCAN", "program": "dft", "energy_above_hull_meV_per_atom": 0}, "notes_on_the_results": {"notes": ["By their coarse meshes of k-points, the list's energies can be several meV off.", "The crystal's relaxation moved far from the starting structure.", "Spins are opposed in all of the Co–V pairs at 2.47 Å and in none of the Co–Mn2 pairs at 2.50 Å.", "This is the lowest state found from 26 collinear starts. The list's distances and energies, per V or Mn or Co atom, are from rougher runs with fewer k-points, on the structure relaxed from parallel spins. With the two compared states relaxed and with the full k-points, the best other state whose large spins aren't parallel lies 69 meV per V or Mn or Co atom higher. The list leaves out further states, from +161 up."]}}